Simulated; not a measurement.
{"material": "amorphous SiO₂/largely crystalline HfO₂ with an oxide layer of 75% Mo and 25% Ti", "family": "dipole layers between amorphous silica and largely crystalline hafnia", "design": {"dopant": "Mo", "codopant": "Ti", "share": 25}, "added_cations_1e14_per_cm2": {"Mo": 5.44, "Ti": 1.81}, "method": "Learned potentials made this structure. NEP89 quenched the two films, and PET-MAD relaxed them, and then, with every mass set to 25 u, melted the middle of the stack at 5000 K, held it at 3200 K for 4.5 ps, cooled it to 1400 K in 9 ps and then to 100 K, and relaxed it. r²SCAN at 500 eV (PAW, Γ point, dipole correction) then relaxed it for up to 12 steps, towards 0.12 eV/Å. Atoms tagged 0 stayed where the potentials put them, and those tagged 2 moved as one body. The undoped stacks' and crystalline oxides' values were calculated beforehand in the DFT code, with the same PAW files. A threshold shift is the vacuum step of a blank, which is the same stack with a layer of HfO₂, less this stack's.", "check_against_measurements": "This method missed its check: for six elements, differences between mean shifts were 0.32 V off, where 0.25 was allowed and predicting no change gives 0.44. That supports a large change's direction, and not its size. The other quantities are unchecked. No measured shift was compared for Mo. Measured with Ti alone, in other stacks: about +0.25 V for 1 nm of its oxide (Maeng et al., Applied Physics Letters 96, 082905, 2010).", "limits": "There is no silicon channel, gate metal or fixed charge, and the layer was put at the interface by hand. The potentials have no explicit long-range electrostatics. PET-MAD's energies favour large dipoles more than r²SCAN's do, so it probably exaggerates differences between layers. The slab's free faces can set its gap. The melt's height is fixed by an assumed volume for each oxide, which the added thickness mostly repeats.", "note": "This is one small glass. Its step scatters from glass to glass by 0.6 to 1.2 V, depending on the layer, so only the mean of many is a prediction. A state's shares are as the DFT code divides it among the atoms, and another division would give other shares.", "zero_of_the_shifts": "The blank only adds HfO₂ to HfO₂, which should shift nothing, yet its vacuum step lies 0.26 ± 0.05 V from that of the stack with no layer, for an unknown cause. So the zero of these shifts is unsure by about that much, and those from the blank were mostly more negative than the measured ones.", "threshold_shift_of_all_cells_V": {"mean": -0.298, "standard_error": 0.073, "cells": 119, "mean_from_the_stack_with_no_layer": -0.015}, "r2SCAN": {"vacuum_step_hafnia_less_silica_eV": -1.18, "slab_gap_eV": 2.247, "highest_filled_state_shares": {"O": 0.97, "Si": 0.0, "Hf": 0.0, "Mo": 0.02, "Ti": 0.0}, "lowest_empty_state_shares": {"O": 0.36, "Si": 0.0, "Hf": 0.04, "Mo": 0.59, "Ti": 0.01}, "threshold_shift_V": 0.633, "largest_force_left_eV_per_angstrom": 0.117, "dopants": {"Mo": {"effective_coordination_number": 4.22, "oxygen_bond_angstrom": 1.81, "share_of_its_oxygens_on_Si": 0.11, "share_of_its_oxygens_on_Hf": 0.59}, "Ti": {"effective_coordination_number": 4.74, "oxygen_bond_angstrom": 1.872, "share_of_its_oxygens_on_Si": 0.2, "share_of_its_oxygens_on_Hf": 0.7}}, "Si_O_Si_bridges": 45, "oxygens_on_one_Si": 6, "O_O_bonds": 0}, "structure_from_the_learned_potentials": {"cell_angstrom": [10.5, 10.5, 30.0], "elements": "O O Si Si O O O O O Si O O O Si Si Si O O Si O Si O O Si O Si O Si O O O O O O O Si Si O Si O Si Si Si O O O Si Si O Si O O O O Si O O Si O O O O O O Si O O O O O Si O Hf O O O O Hf Hf Hf O O O O O Hf O Hf O Hf O O O O Hf Hf O O Hf O O O Hf Hf Hf O O O O Hf O O Hf O O Hf Hf O O O O O O O O Hf O Hf O O O O Hf O O O Hf Hf O Hf O O Hf O O Mo O O O O O O Mo O Mo Mo O Mo O O Ti O O O O O O O O O Mo Ti O O", "tags": "010111000101001111101011001110110110000000100001010000011011101101010011221212221111212121112222121211121222112221121122122111121112122122211212111111111111111111111111111111", "positions_angstrom": [[4.548, 9.423, 6.082], [9.931, 3.652, 9.016], [1.286, 8.733, 8.692], [0.524, 2.557, 9.522], [1.204, 0.362, 12.187], [3.099, 0.916, 10.2], [8.358, 1.677, 8.253], [8.595, 7.397, 7.546], [8.01, 4.345, 7.358], [4.642, 6.135, 10.051], [7.079, 8.586, 5.593], [10.25, 1.527, 10.455], [4.397, 6.359, 8.47], [4.321, 5.8, 6.973], [5.029, 8.827, 11.64], [2.341, 10.326, 11.12], [8.602, 8.726, 9.692], [9.255, 4.182, 11.723], [9.788, 5.694, 11.587], [0.946, 1.65, 8.235], [9.332, 7.399, 9.038], [2.76, 8.645, 8.004], [5.833, 1.212, 9.428], [5.706, 3.781, 11.41], [8.089, 6.135, 5.367], [7.242, 4.876, 6.013], [6.392, 9.642, 11.14], [4.307, 1.78, 9.577], [3.607, 9.588, 11.795], [6.336, 0.711, 5.111], [4.872, 7.614, 10.601], [3.31, 5.476, 10.655], [6.229, 2.314, 7.15], [9.72, 6.281, 13.105], [5.16, 4.117, 12.907], [0.662, 1.818, 6.624], [0.393, 9.435, 6.017], [3.767, 2.085, 8.085], [6.037, 2.273, 5.552], [2.039, 2.406, 6.048], [8.977, 3.139, 7.822], [6.831, 1.205, 8.151], [10.142, 0.81, 11.88], [0.237, 0.528, 5.718], [6.647, 10.227, 7.53], [4.456, 2.57, 5.412], [3.451, 2.866, 6.667], [7.972, 9.127, 11.133], [1.895, 8.942, 5.575], [2.08, 4.632, 11.216], [9.952, 2.892, 6.539], [6.951, 3.549, 5.041], [3.434, 4.455, 6.949], [9.718, 8.455, 5.424], [8.378, 7.651, 5.959], [4.534, 2.973, 10.642], [1.707, 3.352, 10.288], [3.227, 8.516, 6.43], [9.055, 10.132, 11.783], [0.867, 5.656, 11.266], [9.395, 1.865, 12.868], [3.613, 6.975, 6.103], [7.06, 2.908, 11.635], [5.875, 5.154, 10.523], [6.135, 9.835, 6.032], [9.077, 6.307, 10.236], [0.512, 7.299, 8.868], [7.902, 7.904, 12.192], [0.296, 9.447, 7.63], [5.799, 5.492, 6.407], [8.404, 3.115, 12.561], [1.455, 9.386, 10.141], [1.51, 0.079, 23.429], [5.344, 8.833, 22.95], [1.296, 7.038, 21.246], [0.141, 0.083, 24.902], [2.902, 7.051, 17.798], [9.346, 1.829, 24.53], [1.509, 7.079, 23.428], [9.346, 8.828, 24.532], [3.582, 8.88, 19.371], [6.791, 1.901, 15.542], [3.939, 0.078, 21.112], [6.946, 3.252, 17.565], [5.39, 7.082, 24.908], [5.063, 8.872, 20.872], [8.201, 0.079, 24.958], [4.958, 5.274, 20.829], [2.621, 1.829, 23.146], [10.327, 5.444, 20.729], [6.092, 1.294, 19.052], [9.213, 0.054, 21.105], [0.142, 7.082, 24.903], [8.201, 3.58, 24.956], [4.094, 8.828, 24.533], [6.758, 7.079, 23.434], [6.409, 8.865, 19.454], [0.094, 5.335, 22.945], [9.378, 6.282, 15.038], [7.869, 1.83, 23.146], [0.953, 5.978, 19.003], [9.225, 3.731, 21.006], [10.3, 8.798, 20.867], [1.509, 3.579, 23.429], [2.391, 0.123, 19.63], [8.201, 7.078, 24.959], [5.39, 0.081, 24.907], [7.87, 5.33, 23.145], [8.504, 4.84, 16.215], [5.066, 1.757, 20.84], [7.872, 8.829, 23.146], [5.39, 3.581, 24.908], [4.093, 5.329, 24.534], [1.065, 1.834, 19.505], [3.947, 3.494, 21.173], [4.094, 1.828, 24.535], [7.709, 3.77, 19.497], [6.402, 7.079, 21.315], [0.095, 8.834, 22.946], [5.343, 5.334, 22.951], [3.88, 7.094, 20.906], [0.141, 3.581, 24.901], [2.949, 3.58, 24.956], [1.209, 8.686, 19.372], [0.587, 5.814, 15.889], [10.144, 1.898, 20.865], [6.47, 3.485, 21.128], [6.759, 0.078, 23.435], [6.495, 0.136, 21.32], [1.261, 3.736, 21.2], [9.482, 8.175, 15.908], [2.949, 0.079, 24.957], [7.63, 7.111, 19.635], [0.094, 1.834, 22.944], [2.623, 8.83, 23.142], [1.218, 10.464, 21.294], [9.346, 5.329, 24.531], [6.758, 3.58, 23.434], [5.343, 1.835, 22.95], [1.899, 5.393, 17.19], [8.238, 10.399, 17.491], [2.948, 7.079, 24.956], [7.774, 10.486, 19.65], [2.621, 5.33, 23.144], [10.168, 1.877, 16.91], [3.739, 4.77, 13.98], [6.289, 5.406, 19.358], [2.459, 4.159, 12.772], [8.919, 8.756, 19.361], [7.938, 3.696, 13.998], [4.299, 1.979, 16.874], [3.531, 1.864, 19.439], [7.97, 8.958, 16.515], [8.594, 1.886, 19.481], [5.841, 1.35, 17.121], [2.493, 7.278, 19.551], [1.862, 2.045, 15.377], [7.136, 3.764, 15.726], [2.008, 0.256, 17.61], [7.327, 9.459, 14.885], [2.52, 3.39, 19.847], [3.677, 6.406, 13.729], [1.926, 3.519, 17.886], [7.369, 6.708, 14.72], [9.16, 7.053, 21.143], [5.655, 4.572, 15.383], [8.835, 5.428, 19.207], [5.278, 8.286, 13.142], [3.268, 5.171, 19.526], [3.105, 4.615, 15.634], [1.363, 1.849, 16.984], [6.948, 8.053, 13.716], [7.309, 7.626, 17.439], [5.745, 10.153, 16.841]]}, "structure_after_r2SCAN": {"cell_angstrom": [10.5, 10.5, 30.0], "elements": "O O Si Si O O O O O Si O O O Si Si Si O O Si O Si O O Si O Si O Si O O O O O O O Si Si O Si O Si Si Si O O O Si Si O Si O O O O Si O O Si O O O O O O Si O O O O O Si O Hf O O O O Hf Hf Hf O O O O O Hf O Hf O Hf O O O O Hf Hf O O Hf O O O Hf Hf Hf O O O O Hf O O Hf O O Hf Hf O O O O O O O O Hf O Hf O O O O Hf O O O Hf Hf O Hf O O Hf O O Mo O O O O O O Mo O Mo Mo O Mo O O Ti O O O O O O O O O Mo Ti O O", "tags": "010111000101001111101011001110110110000000100001010000011011101101010011221212221111212121112222121211121222112221121122122111121112122122211212111111111111111111111111111111", "positions_angstrom": [[4.548, 9.423, 6.082], [9.934, 3.644, 9.016], [1.286, 8.733, 8.692], [0.543, 2.568, 9.52], [1.24, 0.345, 12.198], [3.122, 0.927, 10.226], [8.358, 1.677, 8.253], [8.595, 7.397, 7.546], [8.01, 4.345, 7.358], [4.682, 6.142, 10.041], [7.079, 8.586, 5.593], [10.301, 1.527, 10.466], [4.397, 6.359, 8.47], [4.321, 5.8, 6.973], [5.07, 8.815, 11.644], [2.373, 10.317, 11.125], [8.611, 8.703, 9.691], [9.341, 4.143, 11.709], [9.836, 5.668, 11.565], [0.946, 1.65, 8.235], [9.336, 7.38, 9.035], [2.76, 8.645, 8.004], [5.834, 1.192, 9.426], [5.76, 3.785, 11.367], [8.089, 6.135, 5.367], [7.242, 4.876, 6.013], [6.438, 9.645, 11.178], [4.318, 1.782, 9.571], [3.642, 9.567, 11.778], [6.336, 0.711, 5.111], [4.933, 7.623, 10.579], [3.362, 5.488, 10.67], [6.229, 2.314, 7.15], [9.753, 6.249, 13.083], [5.222, 4.104, 12.865], [0.662, 1.818, 6.624], [0.393, 9.435, 6.017], [3.767, 2.085, 8.085], [6.037, 2.273, 5.552], [2.039, 2.406, 6.048], [8.977, 3.139, 7.822], [6.831, 1.205, 8.151], [10.185, 0.791, 11.878], [0.237, 0.528, 5.718], [6.647, 10.227, 7.53], [4.456, 2.57, 5.412], [3.451, 2.866, 6.667], [8.009, 9.111, 11.14], [1.895, 8.942, 5.575], [2.127, 4.633, 11.206], [9.952, 2.892, 6.539], [6.951, 3.549, 5.041], [3.434, 4.455, 6.949], [9.718, 8.455, 5.424], [8.378, 7.651, 5.959], [4.575, 2.997, 10.6], [1.742, 3.371, 10.255], [3.227, 8.516, 6.43], [9.117, 10.097, 11.769], [0.916, 5.662, 11.25], [9.411, 1.834, 12.856], [3.613, 6.975, 6.103], [7.12, 2.912, 11.562], [5.925, 5.169, 10.496], [6.135, 9.835, 6.032], [9.103, 6.273, 10.221], [0.512, 7.299, 8.868], [7.946, 7.866, 12.17], [0.296, 9.447, 7.63], [5.799, 5.492, 6.407], [8.446, 3.095, 12.519], [1.478, 9.392, 10.135], [1.507, -0.113, 23.365], [5.342, 8.641, 22.886], [1.301, 6.844, 21.19], [0.139, -0.109, 24.838], [2.974, 6.839, 17.764], [9.344, 1.637, 24.465], [1.506, 6.887, 23.364], [9.344, 8.636, 24.468], [3.616, 8.688, 19.311], [6.82, 1.821, 15.456], [3.948, -0.099, 21.055], [6.985, 3.106, 17.512], [5.387, 6.89, 24.844], [5.082, 8.691, 20.806], [8.199, -0.113, 24.894], [4.979, 5.075, 20.766], [2.619, 1.637, 23.082], [10.338, 5.262, 20.663], [6.13, 1.128, 18.977], [9.225, -0.134, 21.049], [0.14, 6.89, 24.839], [8.199, 3.388, 24.892], [4.091, 8.636, 24.469], [6.756, 6.887, 23.37], [6.436, 8.689, 19.399], [0.092, 5.143, 22.881], [9.426, 6.159, 15.016], [7.867, 1.638, 23.082], [0.981, 5.809, 18.948], [9.238, 3.545, 20.952], [10.323, 8.612, 20.795], [1.506, 3.387, 23.364], [2.42, -0.079, 19.569], [8.198, 6.886, 24.895], [5.387, -0.111, 24.843], [7.868, 5.138, 23.081], [8.53, 4.731, 16.199], [5.08, 1.572, 20.77], [7.87, 8.637, 23.082], [5.388, 3.389, 24.844], [4.091, 5.137, 24.47], [1.104, 1.651, 19.44], [3.951, 3.299, 21.133], [4.092, 1.636, 24.471], [7.739, 3.583, 19.448], [6.406, 6.89, 21.24], [0.092, 8.642, 22.882], [5.341, 5.142, 22.887], [3.884, 6.895, 20.858], [0.139, 3.389, 24.837], [2.946, 3.388, 24.892], [1.248, 8.496, 19.321], [0.622, 5.636, 15.848], [10.174, 1.706, 20.798], [6.476, 3.297, 21.065], [6.756, -0.114, 23.371], [6.5, -0.048, 21.251], [1.268, 3.547, 21.136], [9.574, 8.033, 15.916], [2.947, -0.113, 24.893], [7.65, 6.928, 19.563], [0.092, 1.642, 22.88], [2.62, 8.638, 23.078], [1.22, 10.297, 21.222], [9.343, 5.137, 24.466], [6.755, 3.388, 23.37], [5.34, 1.643, 22.886], [1.929, 5.218, 17.156], [8.234, 10.251, 17.441], [2.946, 6.887, 24.892], [7.801, 10.311, 19.593], [2.619, 5.138, 23.08], [10.204, 1.682, 16.831], [3.804, 4.709, 13.968], [6.312, 5.219, 19.301], [2.513, 4.13, 12.741], [8.956, 8.584, 19.284], [7.952, 3.683, 13.94], [4.368, 1.878, 16.83], [3.567, 1.682, 19.36], [8.036, 8.796, 16.465], [8.645, 1.703, 19.414], [5.897, 1.213, 17.04], [2.534, 7.081, 19.502], [1.904, 1.858, 15.321], [7.163, 3.67, 15.688], [2.04, 0.072, 17.551], [7.422, 9.398, 14.851], [2.543, 3.199, 19.794], [3.728, 6.355, 13.772], [1.945, 3.341, 17.826], [7.429, 6.671, 14.719], [9.165, 6.87, 21.065], [5.688, 4.508, 15.352], [8.863, 5.236, 19.137], [5.301, 8.237, 13.131], [3.305, 4.972, 19.464], [3.136, 4.458, 15.589], [1.4, 1.668, 16.928], [6.988, 8.005, 13.698], [7.329, 7.477, 17.373], [5.735, 10.027, 16.74]]}, "run_times": ["melt and quench of 2 cells with the learned potential PET-MAD, 64 runs (174 atoms): 2,381 to 6,620 s each on 4 vCPUs (AMD EPYC, Intel Xeon).", "r²SCAN relaxation, 127 runs (174 atoms): 99 to 1,526 s each on 16 vCPUs (AMD EPYC, Intel Xeon).", "HSE06 single point, 4 runs (174 atoms): 614 to 946 s each on 16 vCPUs (AMD EPYC, Intel Xeon)."]}